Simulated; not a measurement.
{"formula": "C9H12ClN3O4", "space_group": "P-1", "property": "relaxed structure and formation energy", "method": {"name": "r²SCAN+rVV10", "program": "dft", "known_error": "On molecular and organic crystals with hydrogen in our tests, none with a Hubbard U, it put 14 formation energies 0.1 eV per atom below their measured enthalpies, and made volumes 5% too small, on average. Its competing phases and elements may have used any of our builds. Put on one zero, their energies agreed within 0.13 meV per atom in nine of ten, but about one magnetic run in fifty ended in another state."}, "notes": ["The hull is built from a list of measured and predicted phases of these elements, in the same method. Most of those were relaxed by a learned potential and then loosely by DFT, which in a few left the potential's cell as it was.", "The formation energy leaves out zero-point energy, which matters with so much hydrogen, and in our tests those of compounds rich in N–H bonds lay 0.06 to 0.19 eV per atom below their measured enthalpies.", "The cohesive energy is relative to free atoms, and not to free molecules.", "An organic compound can lie far above the hull and still keep, since its bonds change only over high barriers.", "The groups are judged by their atoms' distances, and leave out bonds to metals.", "A label such as C1 counts that element's sites, in the structure's order.", "The formation energy is relative to graphite, H₂ molecules, O₂ molecules, N₂ molecules and Cl₂ molecules.", "Our list of phases has no other structure of this formula, so none was compared.", "In a crystal of molecules, the gap in r²SCAN+rVV10 was typically 35 to 45% narrower than by G₀W₀ in our tests."], "values": {"formation_energy_eV_per_atom": -0.343, "energy_above_hull_meV_per_atom": 275, "cohesive_energy_eV_per_atom": 4.64, "band_gap_eV": 2.43, "gap_is_direct": false, "least_direct_gap_eV": 2.54, "density_g_per_cm3": 1.68, "volume_Å3_per_atom": 8.94, "magnetic_order": "none", "covalent_groups_of_non_metals_per_formula_unit": {"C9H12N3O4": 1}, "dimensions_of_bonding": 0, "is_polar": false, "nearest_neighbours_Å": {"H–N": 1.01, "H–O": 1.01, "C–H": 1.08, "O–N": 1.23, "C–O": 1.25, "C–C": 1.37, "H–Cl": 2.09}, "neighbours": {"C1, C6 and C7": "1 H at 1.08 Å and 2 C at 1.37 to 1.41 Å (C–C–C 119 to 120°)", "C2": "3 C (1 at 1.39, 1 at 1.42 and 1 at 1.49 Å)", "C3": "1 O at 1.25 Å, 1 N at 1.34 Å and 1 C at 1.49 Å", "C4 and C9": "2 H at 1.09 Å (109° apart), 1 N at 1.45 to 1.48 Å and 1 C at 1.52 Å (N–C–C 112 to 113°)", "C5": "2 C at 1.39 and 1.40 Å and 1 N at 1.44 Å", "C8": "1 O at 1.32 Å and 2 C at 1.41 and 1.42 Å", "H1, H2, H3, H7, H8, H9 and H12": "1 C at 1.08 to 1.09 Å", "H4, H6 and H10": "1 N at 1.04 Å, facing 1 Cl at 2.09 to 2.17 Å (N–H···Cl 160 to 175°)", "H5": "1 N at 1.01 Å, facing 1 O at 1.96 Å (N–H···O 169°)", "H11": "1 O at 1.01 Å, facing 1 O at 1.58 Å (O–H···O 150°)", "O1": "1 C at 1.25 Å", "O2 and O4": "1 N at 1.23 to 1.24 Å", "O3": "1 H at 1.01 Å and 1 C at 1.32 Å", "N1": "1 H at 1.01 Å and 2 C at 1.34 and 1.45 Å (C–N–C 124°)", "N2": "3 H at 1.04 Å and 1 C at 1.48 Å", "N3": "2 O at 1.23 and 1.24 Å (123° apart) and 1 C at 1.44 Å", "Cl": "1 H at 2.09 Å"}, "lowest_mixture_of_other_formulas": [{"formula": "NH4HCO3", "space_group": "Pccn", "share_of_atoms": 0.345, "formation_energy_eV_per_atom": -0.965, "structure_is_from": "the Materials Project"}, {"formula": "C", "share_of_atoms": 0.259}, {"formula": "NH4Cl", "space_group": "P-43m", "share_of_atoms": 0.207, "formation_energy_eV_per_atom": -0.706, "structure_is_from": "the Materials Project"}, {"formula": "NH4CH2O2N", "space_group": "Ibam", "share_of_atoms": 0.19, "formation_energy_eV_per_atom": -0.731, "structure_is_from": "the Materials Project"}], "energy_above_that_mixture_meV_per_atom": 275}, "structure": {"cell": {"a": 5.803, "b": 7.883, "c": 11.76, "alpha": 105.04, "beta": 93.02, "gamma": 90.27}, "sites": [["C", "2i", 0.0343, 0.2856, 0.3786], ["C", "2i", 0.0374, 0.2543, 0.6123], ["C", "2i", 0.0552, 0.2373, 0.7353], ["C", "2i", 0.094, 0.9063, 0.1201], ["C", "2i", 0.1451, 0.7998, 0.5824], ["C", "2i", 0.1454, 0.8153, 0.4675], ["C", "2i", 0.2177, 0.3525, 0.4555], ["C", "2i", 0.2229, 0.3378, 0.5722], ["C", "2i", 0.2945, 0.8421, 0.0434], ["H", "2i", 0.0309, 0.2981, 0.2891], ["H", "2i", 0.07, 0.1436, 0.9265], ["H", "2i", 0.0971, 0.0499, 0.1403], ["H", "2i", 0.1123, 0.6325, 0.9265], ["H", "2i", 0.2449, 0.9084, 0.2862], ["H", "2i", 0.2625, 0.5716, 0.0338], ["H", "2i", 0.2901, 0.8834, 0.4442], ["H", "2i", 0.3062, 0.9173, 0.9782], ["H", "2i", 0.3591, 0.4186, 0.4269], ["H", "2i", 0.4042, 0.6197, 0.9244], ["H", "2i", 0.3786, 0.3814, 0.7208], ["H", "2i", 0.4575, 0.857, 0.0958], ["O", "2i", 0.2251, 0.3036, 0.8027], ["O", "2i", 0.3342, 0.8621, 0.7659], ["O", "2i", 0.4053, 0.4041, 0.642], ["O", "2i", 0.472, 0.9737, 0.6329], ["N", "2i", 0.1087, 0.8556, 0.2304], ["N", "2i", 0.2661, 0.6545, 0.9776], ["N", "2i", 0.3281, 0.8821, 0.6656], ["Cl", "2i", 0.2488, 0.3887, 0.1343]], "relaxed_in": "r²SCAN+rVV10", "before_relaxation": {"source": "a measured one from the Crystallography Open Database", "space_group": "P-1", "cell": {"a": 5.835, "b": 8.158, "c": 11.817, "alpha": 105.35, "beta": 92.16, "gamma": 91.27}, "sites": [["C", "2i", 0.0328, 0.2855, 0.3784], ["C", "2i", 0.0379, 0.256, 0.611], ["C", "2i", 0.055, 0.2396, 0.7342], ["C", "2i", 0.0966, 0.9018, 0.1224], ["C", "2i", 0.1439, 0.7994, 0.5817], ["C", "2i", 0.1442, 0.8144, 0.4681], ["C", "2i", 0.2131, 0.3541, 0.4549], ["C", "2i", 0.2189, 0.3406, 0.5705], ["C", "2i", 0.2941, 0.8377, 0.0443], ["H", "2i", 0.0281, 0.2954, 0.3001], ["H", "2i", 0.0497, 0.1433, 0.921], ["H", "2i", 0.0965, 0.0275, 0.1402], ["H", "2i", 0.1324, 0.6381, 0.9348], ["H", "2i", 0.215, 0.894, 0.2768], ["H", "2i", 0.2533, 0.592, 0.0344], ["H", "2i", 0.2681, 0.8726, 0.4438], ["H", "2i", 0.3071, 0.9049, 0.9862], ["H", "2i", 0.3359, 0.4117, 0.4292], ["H", "2i", 0.3855, 0.6211, 0.936], ["H", "2i", 0.386, 0.389, 0.711], ["H", "2i", 0.4388, 0.8552, 0.0931], ["O", "2i", 0.221, 0.3058, 0.8011], ["O", "2i", 0.3354, 0.8637, 0.764], ["O", "2i", 0.4025, 0.4103, 0.6392], ["O", "2i", 0.4733, 0.9687, 0.6305], ["N", "2i", 0.1084, 0.8529, 0.2323], ["N", "2i", 0.2633, 0.6545, 0.9812], ["N", "2i", 0.3294, 0.8814, 0.6642], ["Cl", "2i", 0.2493, 0.3898, 0.1321]]}}, "measured": ["Measured at 150 K: a = 5.835 Å, b = 8.158 Å, c = 11.817 Å, α = 105.35°, β = 92.16° and γ = 91.27° (McGinley et al., Dalton Transactions, 2009; COD 7002357). The relaxed volume is 4.2% smaller. In the measured cell, the relaxed fractional coordinates put every atom but H within 0.07 Å of its measured place, and every H within 0.22 Å. A measured place of H is often rough, above all where it was found with X-rays, which hardly see H and put it too near the atom that it is bonded to."], "notes_on_the_results": {"notes": ["DFT reaches this structure both by itself and after a learned potential has taken the relaxation's first steps. No distortion of lower symmetry was looked for, except any that an order of spins or orbitals brings, so the crystal may be unstable against one.", "The strongest bonds, judged by their lengths, form separate C₉H₁₂O₄N₃ groups and single Cl atoms, and the shortest contact between those is H–O at 1.96 Å. That joins two of one kind of part, and not parts of different kinds. Between atoms other than H it is O–N at 2.96 Å.", "No moments survive from a start with parallel spins.", "The band gap is indirect, from a point near k = (0, 0.33, −0.33) to the zone-boundary point k = (0.5, 0.5, −0.5). The least direct gap lies at the zone-boundary point k = (0.5, −0.5, 0). Here k is in the reciprocal axes of the conventional cell."]}, "run_times": {"relaxation_and_ground_state": ["The learned potential PET-MAD, first guess at the structure, which DFT may not use (58 atoms): 34 s on 4 vCPUs (AMD EPYC).", "r²SCAN+rVV10 single point, 2 runs (58 atoms, spin-polarised): 15 s (20 k-points) and 15 s (24 k-points) on 16 vCPUs (AMD EPYC).", "r²SCAN+rVV10 relaxation, 5 runs (58 atoms): from 12 s (24 k-points, 2 steps) to 32 s (20 k-points, 14 steps) on 16 vCPUs (AMD EPYC), summing to 96 s.", "r²SCAN+rVV10 single point with band energies, 3 runs (58 atoms, 24 k-points): from 10 s (bands at 30 k-points) to 26 s (bands at 104 k-points) on 16 vCPUs (AMD EPYC), summing to 50 s.", "Together these used 49 vCPU-minutes."]}}